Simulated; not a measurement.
{"formula": "InS", "space_group": "R3m", "property": "one free layer's structure and bands, and the energy to peel it off the crystal", "method": {"name": "r²SCAN+rVV10, with HSE06 for the gap that is marked so", "program": "dft", "known_error": "In our tests its exfoliation energies lay within the wide scatter of measurements for three crystals and 35% under the one measurement for a fourth, the gaps of 11 monolayers were on average a fifth narrower than tunnelling spectra give on a substrate (which itself narrows them), and the ionisation energies of three dichalcogenides were within 0.15 eV of the usual values on a substrate, so that with the narrow gaps their affinities came out 0.4 to 0.6 eV too large, while wide-gap BN's ionisation energy was 1.5 eV too small. Those tests were all without HSE06."}, "notes": ["Here k is in the reciprocal vectors of the layer's cell.", "The layer's values leave out spin–orbit coupling.", "The shortest contact between the crystal's layers is S–S.", "The layer was relaxed with about 14 Å of vacuum between its images, keeping its symmetry, and wasn't tested for distortions or unstable vibrations. Its cell is converged to about 0.3% by its stress, with any steps made between relaxations in fixed cells.", "The space group and the ground state are the bulk crystal's, as are the sizes of the errors in the later notes, though their warnings about the method hold for the layer too.", "The remaining notes are on the crystal's structure and ground state.", "The gap in r²SCAN+rVV10 is typically 20 to 30% too narrow, by our tests."], "caution": "Some of these results are doubtful; see the notes after them.", "values": {"exfoliation_energy_meV_per_Å2": 15.5, "exfoliation_energy_meV_per_atom": 50, "layer_band_gap_eV": 2.31, "layer_gap_is_direct": null, "layer_least_direct_gap_eV": 2.39, "layer_least_direct_gap_at": "Γ", "layer_band_gap_hse06_eV": 2.76, "layer_ionisation_energy_eV": 6.67, "layer_electron_affinity_eV": 4.36, "layer_magnetic_order": "none", "layer_thickness_between_outermost_nuclei_Å": 5.15, "layer_strain_when_freed_percent": -0.3, "layer_spacing_in_the_crystal_Å": 8.12, "shortest_contact_between_layers_Å": 3.73}, "structure": {"free_layer": {"layer_group_in_its_standard_setting": "p-6m2", "cell": {"a": 3.858, "b": 3.858, "gamma": 120.0}, "columns": ["element", "x", "y", "height_Å"], "atoms": [["In", 0.6667, 0.3333, -1.395], ["In", 0.6667, 0.3333, 1.395], ["S", 0.0, 0.0, -2.574], ["S", 0.0, 0.0, 2.574]], "relaxed_in": "r²SCAN+rVV10"}, "bulk_crystal": {"cell": {"a": 3.869, "c": 24.354}, "sites": [["In", "3a", 0, 0, 0], ["In", "3a", 0, 0, 0.1146], ["S", "3a", 0, 0, 0.2853], ["S", "3a", 0, 0, 0.4959]], "relaxed_in": "r²SCAN+rVV10", "starting_structure": "a calculated one from the Open Quantum Materials Database"}}, "ground_state": {"method": "r²SCAN+rVV10", "program": "dft", "energy_above_hull_meV_per_atom": 14, "magnetic_order": "none"}, "notes_on_the_results": {"notes": ["The layer's gap comes out indirect, with its valence top at a point near k = (0.12, 0.09) and its conduction bottom at Γ, but by under 0.1 eV, too little for the method to settle.", "In HSE06, by the DFT code, at the same positions and without spin–orbit coupling, the layer's gap is 2.76 eV, direct or nearly so. The crystal's gap in HSE06 is 1.66 eV.", "The remaining notes are on the crystal's structure and ground state.", "The crystal lies 14 meV per atom above another structure of this formula, a measured one (COD 1540925) in space group Pnnm."]}, "run_times": {"this_property": ["r²SCAN+rVV10 single point, 4 runs (4 atoms): from 7 s (36 k-points, cell with vacuum) to 9 s (144 k-points) on 4 vCPUs (AMD EPYC), summing to 33 s.", "r²SCAN+rVV10 relaxation in a fixed cell, 3 runs (4 atoms, 36 k-points, cell with vacuum, 5 steps): 9 to 11 s each on 4 vCPUs (AMD EPYC), summing to 30 s.", "r²SCAN+rVV10 single point with band energies, 2 runs (4 atoms, 36 k-points, cell with vacuum): 12 s (bands at 18 k-points) and 19 s (bands at 57 k-points) on 4 vCPUs (AMD EPYC).", "HSE06 single point with band energies, 2 runs (4 atoms): 14 s (196 k-points, bands at 1 k-point) and 23 s (72 k-points, bands at 2 k-points, cell with vacuum) on 16 vCPUs (AMD EPYC).", "Together these used 16 vCPU-minutes."]}}